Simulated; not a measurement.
{"title": "PF₃ breaking its P–F bond, on bare Si(111), with adatoms and rest atoms (2×2)", "sort": "an etchant's dissociation", "process": "chemical etching, by neutral molecules or atoms in a vacuum, with no ions, light or solvent", "equation": "the surface + PF₃(g) → F (on 1 Si) + PF₂ (on 1 Si), with the surface's Si49–Si73 and Si65–Si73 parted, and Si72–Si73 formed", "notation": "A star marks an atom that is bound to the rest of the solid, a dot a dangling bond, and (g) one molecule or atom in the gas.", "surface": "bare Si(111), with adatoms and rest atoms (2×2).", "molecules": ["PF₃, phosphorus trifluoride"], "series": [{"series": "A molecule breaks one of its bonds on a bare surface (the surface: bare Si(111), with adatoms and rest atoms (2×2))", "what_changes": "the etchant", "here": "PF₃"}, {"series": "A molecule breaks one of its bonds on a bare surface (the etchant: PF₃)", "what_changes": "the surface and its site", "here": "bare Si(111), with adatoms and rest atoms (2×2)"}], "method": {"slab": "The slab was cut from the bulk crystal, with 3 bilayers, adatoms on T4 sites and an H-capped back. The lowest bilayer and its H are held. For this record DFT relaxed all but the 36 held atoms of the slab's 87 (Si₇₅H₁₂), in a periodic cell of 13.31 by 13.31 Å at 120° (1.54 nm²) that is 25 Å high.", "dft": "Plane-wave PAW DFT, with a cutoff of 570 eV (around which the plane waves fade out), a 2×2 mesh of k-points shifted from Γ by 0.5 and 0.5 of a step, Gaussian smearing of 0.01 eV and a dipole correction. Each gas is one molecule in a box, at the same cutoff. Structures were converged on r²SCAN+rVV10's own forces, to 0.03 eV/Å unless a doubt says otherwise, by our optimiser, in which a learned potential only chooses the next point. Each energy is then a single point with a search for lower electronic states, magnetic ones included. The values in HSE06-D3(BJ), rev-vdW-DF2 and RPBE are such single points on r²SCAN+rVV10's structures, and not those methods' own minima or saddles. RPBE has no dispersion term, so can put a state that dispersion binds, as it does a large adsorbed molecule, far too high.", "search": "Paths were searched with the potential PET-MAD (PET-MAD-S 1.6, learned from r²SCAN without spin), with D3(BJ) added. From 4 choices of reacting atoms it relaxed 112 poses with the bonds half made, tried to climb from 16 of them to saddles, and drove the bonds from 10 other starts, and found 4 paths, repeats included. The choices were of these sorts: with only F drawn to Si; with F drawn to Si and P to Si. 3 of the lowest paths were then tried in DFT. The record gives one that runs downhill from the gas if there is one, and otherwise the lowest, preferring those without side reactions. Each saddle has a negative curvature in DFT, and was followed down on both sides. A lower path, or another reaction altogether, may exist. Any barrier between the gas and the path's start wasn't searched for in DFT. Beside those counts, a second search from 40 new starts, with another learned potential, offered DFT no further path. The lowest product was sought from poses of the whole gas, and then by 436 relaxations in another learned potential, with the fragments set down at random sites or as in like cases' products. DFT relaxed 4 of the forms that those searches gave, and 1 more, built by rule from this or like cases' products. The times that are listed leave out those searches' runs on the potentials.", "zero_point_terms": "They are harmonic, from the vibrations of 10 atoms at and around the reacting bonds, with all the others held.", "warnings": "The optimiser's points go through the program's interface for dynamics, which can warn of a trajectory's energy whenever the search jumps to an unrelated structure. A real change of electronic state at a given structure shows against its single point, and is then listed as a doubt."}, "known_errors": ["This sort of step hasn't been checked against measurements. Where 17 saddles from the same search were set against experiments, mostly for small molecules on silicon and metals, r²SCAN+rVV10's energy from the gas was off by 0.38 eV on average (70% of their mean size), and too low in 16.", "In a random 44 steps with a whole barrier, a harder search from another seed moved that by a mean 0.04 eV (3%), and lowered no highest saddle by over 0.05 eV, but in two it found only a barrier 0.3 or 0.5 eV (5 or 48%) higher. Of eight with a partial or stray path, it lowered one by 1.05 eV (75% of those barriers' mean). Of 11 with no barrier, it gave a saddle in one. ", "Energies are electronic ones, extrapolated to no smearing, with no zero-point, thermal or entropy terms and no spin–orbit coupling. They hold for this slab and coverage, and the slab's size wasn't varied for this case.", "The usual search tries only some starts, at nearby pairs of sites, so for a dissociation it can miss a much easier route, such as an attack from another side or by a farther atom."], "doubts": ["Some of these results are doubtful; see the notes after them."], "reacting_bonds": {"mechanism_searched": "One P–F bond parts. The halves were drawn towards open atoms of the surface, but are free to end anywhere, or to part further.", "site_and_mechanism": "with only F drawn to Si", "bonds_to_break": ["F89–P88"], "pairs_that_the_search_drew_together": ["Si73–F89"]}, "outcome": "One saddle was found on the path. The lowest product found with no other bond of the gas parted is F (on 1 Si) + PF₂ (on 1 Si).", "values": [{"quantity": "barrier", "definition": "The energy of the saddle less that of intermediate 1.", "eV": {"r²SCAN+rVV10": 0.94, "HSE06-D3(BJ)": 1.01, "rev-vdW-DF2": 0.85, "RPBE": 0.95}, "agreement": "The slab's 3 methods with dispersion span 0.16 eV, or 17% of r²SCAN+rVV10's value.", "zero_point_term_to_add_eV": {"r²SCAN+rVV10": -0.02}}, {"quantity": "saddle's energy from the gas", "definition": "The energy of the saddle less that of the reactants apart. It's negative where the saddle lies below the gas's level.", "eV": {"r²SCAN+rVV10": 0.6, "HSE06-D3(BJ)": 0.59, "rev-vdW-DF2": 0.53, "RPBE": 1.04}, "agreement": "The slab's 3 methods with dispersion agree on the sign, and span 0.07 eV, or 12% of r²SCAN+rVV10's value. RPBE, without dispersion, has the same sign as r²SCAN+rVV10.", "zero_point_term_to_add_eV": {"r²SCAN+rVV10": -0.01}}, {"quantity": "reverse barrier", "definition": "The energy of the saddle less that of the path's end.", "eV": {"r²SCAN+rVV10": 2.42, "HSE06-D3(BJ)": 2.5, "rev-vdW-DF2": 2.22, "RPBE": 2.25}, "agreement": "The slab's 3 methods with dispersion span 0.28 eV, or 12% of r²SCAN+rVV10's value.", "zero_point_term_to_add_eV": {"r²SCAN+rVV10": -0.04}}, {"quantity": "largest rise", "definition": "Each method's own largest rise from one state to a later one, between the reactants and the products, among the states that it calculated. In r²SCAN+rVV10 it's from intermediate 1 to the saddle.", "eV": {"r²SCAN+rVV10": 0.94, "HSE06-D3(BJ)": 1.01, "rev-vdW-DF2": 0.85, "RPBE": 1.04}, "agreement": "The slab's 3 methods with dispersion span 0.16 eV, or 17% of r²SCAN+rVV10's value.", "zero_point_term_to_add_eV": {"r²SCAN+rVV10": -0.02}}, {"quantity": "adsorption energy", "definition": "The energy of intermediate 1 less that of the reactants apart. It's negative where the gas binds, before it reacts. Only places near the reacting sites were searched.", "eV": {"r²SCAN+rVV10": -0.35, "HSE06-D3(BJ)": -0.42, "rev-vdW-DF2": -0.31, "RPBE": 0.09}, "agreement": "The slab's 3 methods with dispersion agree on the sign, and span 0.11 eV, or 31% of r²SCAN+rVV10's value. RPBE, without dispersion, has the opposite sign to r²SCAN+rVV10.", "zero_point_term_to_add_eV": {"r²SCAN+rVV10": 0.01}}, {"quantity": "reaction energy", "definition": "The energy of the path's end less that of the reactants apart. It's negative where the step releases energy. The product is the minimum in which this path ends, and may not be the lowest.", "eV": {"r²SCAN+rVV10": -1.82, "HSE06-D3(BJ)": -1.91, "rev-vdW-DF2": -1.68, "RPBE": -1.2}, "agreement": "The slab's 3 methods with dispersion agree on the sign, and span 0.23 eV, or 13% of r²SCAN+rVV10's value. RPBE, without dispersion, has the same sign as r²SCAN+rVV10.", "zero_point_term_to_add_eV": {"r²SCAN+rVV10": 0.03}}, {"quantity": "reaction energy to the lowest product found", "definition": "The energy of the same bond's splitting, to the lowest product of a separate search over sites and conformers, which a learned potential proposed and DFT relaxed. No path to that product was calculated. This case's series take this value. In it P88 is bonded to F91, F90 and Si67; F89 is bonded to Si73.", "eV": {"r²SCAN+rVV10": -2.08, "HSE06-D3(BJ)": -2.19, "rev-vdW-DF2": -1.89, "RPBE": -1.49}, "agreement": "The slab's 3 methods with dispersion agree on the sign, and span 0.30 eV, or 14% of r²SCAN+rVV10's value. RPBE, without dispersion, has the same sign as r²SCAN+rVV10."}], "rate_constants": {"about": "log₁₀ of rates in s⁻¹ over one saddle at one site, by harmonic transition-state theory. Each takes its method's energies, and r²SCAN+rVV10's quantum vibrations of the atoms that the zero-point terms cover, with those under 50 cm⁻¹ raised to that. The spread is that of the methods with dispersion. It isn't the whole error, since tunnelling, other paths, anharmonic motion and the other atoms' entropy are left out. None is given where a barrier is too low for the theory, or from a molecule that the method binds by under 3kT. They haven't been checked against measurements, and aren't rates of growth or etching.", "tables": [{"of": "From the gas over the saddle. It's for a free site and an ideal gas at 1 Torr, and holds while adsorbed molecules mostly desorb again. None is given where they would mostly fill the site.", "rates": [{"celsius": 25, "log10_per_second": {"r²SCAN+rVV10": -9.1, "HSE06-D3(BJ)": -9.0, "rev-vdW-DF2": -8.1, "RPBE": -16.7}, "spread_in_decades": 1.0}, {"celsius": 250, "log10_per_second": {"r²SCAN+rVV10": -4.5, "HSE06-D3(BJ)": -4.4, "rev-vdW-DF2": -3.8, "RPBE": -8.8}, "spread_in_decades": 0.7}, {"celsius": 600, "log10_per_second": {"r²SCAN+rVV10": -1.8, "HSE06-D3(BJ)": -1.7, "rev-vdW-DF2": -1.4, "RPBE": -4.3}, "spread_in_decades": 0.4}]}, {"of": "From intermediate 1 over the saddle. The molecule can desorb instead, so this doesn't rank gases by how readily they react.", "rates": [{"celsius": 25, "log10_per_second": {"r²SCAN+rVV10": -3.7, "HSE06-D3(BJ)": -4.8, "rev-vdW-DF2": -2.1, "RPBE": null}, "spread_in_decades": 2.7}, {"celsius": 250, "log10_per_second": {"r²SCAN+rVV10": 3.0, "HSE06-D3(BJ)": 2.4, "rev-vdW-DF2": 4.0, "RPBE": null}, "spread_in_decades": 1.6}, {"celsius": 600, "log10_per_second": {"r²SCAN+rVV10": 6.6, "HSE06-D3(BJ)": 6.3, "rev-vdW-DF2": 7.2, "RPBE": null}, "spread_in_decades": 0.9}]}, {"of": "Backwards from the path's end over the saddle.", "rates": [{"celsius": 25, "log10_per_second": {"r²SCAN+rVV10": -27.9, "HSE06-D3(BJ)": -29.3, "rev-vdW-DF2": -24.4, "RPBE": -25.0}, "spread_in_decades": 4.9}, {"celsius": 250, "log10_per_second": {"r²SCAN+rVV10": -10.4, "HSE06-D3(BJ)": -11.2, "rev-vdW-DF2": -8.4, "RPBE": -8.7}, "spread_in_decades": 2.8}, {"celsius": 600, "log10_per_second": {"r²SCAN+rVV10": -1.1, "HSE06-D3(BJ)": -1.6, "rev-vdW-DF2": 0.1, "RPBE": -0.1}, "spread_in_decades": 1.7}]}]}, "notes": ["Where two minima follow each other on the path, the saddle between them wasn't located. They can differ in conformation or in bonding."], "states": {"about": "All of these are r²SCAN+rVV10's, unless a key names another method. An atom's number is its place in the cell, and a bonded neighbour is any atom within about 1.3 times the sum of the covalent radii, which at a saddle can be a mere contact. Energies count from the surface before the step, with any arriving gas far away. An imaginary wavenumber is from DFT's curvature along a direction that the optimiser's model gave, so its size is a lower limit. Bader's charges are left out where their basins were doubtful, and on a slab with covalent bonds between like atoms, where their signs can mislead. Löwdin's are on another scale, and are too positive by the electrons that their orbitals miss, as their mean shows. A slab's gap and edges are those of the whole thin slab at its k-points, surface states and underside included, so they aren't the material's own. Those points omit Γ, so they can overstate even the slab's gap, and serve only to compare states. Where a molecule has no bound empty level, its LUMO is a state of its box. The dipole is the whole cell's, and is positive where its positive end is on top.", "in_order": [{"state": "the surface before the step", "is": "a minimum", "bonded_neighbours_Å": {"Si73": "Si49 2.40, Si64 2.47, Si61 2.47, Si65 2.47"}, "loewdin_charges_e": {"Si73": 0.15, "mean of all atoms": 0.04}, "gap_eV": {"r²SCAN+rVV10": 0.81, "HSE06-D3(BJ)": 1.13}, "band_edges_from_the_vacuum_eV": {"r²SCAN+rVV10": {"highest_filled": -5.11, "lowest_empty": -4.31}, "HSE06-D3(BJ)": {"highest_filled": -5.25, "lowest_empty": -4.11}}, "dipole_e_Å": -0.2}, {"state": "the arriving gas", "is": "a molecule of PF₃", "lengths_Å": {"F89–P88": 1.57}, "bonded_neighbours_Å": {"P88": "F89 1.57, F91 1.57, F90 1.57", "F89": "P88 1.57"}, "loewdin_charges_e": {"P88": 1.54, "F89": -0.41, "mean of all atoms": 0.07}, "homo_lumo_gap_eV": {"r²SCAN+rVV10": 7.1, "HSE06-D3(BJ)": 8.03}}, {"state": "the path's start", "is": "a minimum", "energy_eV": -0.35, "lengths_Å": {"F89–P88": 1.58, "Si73–F89": 6.44}}, {"state": "intermediate 1", "is": "a minimum", "energy_eV": -0.35, "lengths_Å": {"F89–P88": 1.58, "Si73–F89": 3.57}, "bonded_neighbours_Å": {"Si73": "Si49 2.40, Si61 2.47, Si64 2.47, Si65 2.48", "P88": "F90 1.58, F89 1.58, F91 1.58", "F89": "P88 1.58"}, "loewdin_charges_e": {"Si73": 0.16, "P88": 1.51, "F89": -0.41, "mean of all atoms": 0.05}, "gap_eV": {"r²SCAN+rVV10": 0.79, "HSE06-D3(BJ)": 1.12}, "dipole_e_Å": -0.42}, {"state": "the saddle", "is": "a saddle", "energy_eV": 0.6, "lengths_Å": {"F89–P88": 2.06, "Si73–F89": 1.78}, "imaginary_wavenumber_per_cm": 256, "bonded_neighbours_Å": {"Si73": "F89 1.78, Si61 2.41, Si65 2.45, Si49 2.50, Si64 2.54", "P88": "F90 1.57, F91 1.57, F89 2.06", "F89": "Si73 1.78, P88 2.06"}, "loewdin_charges_e": {"Si73": 0.51, "P88": 1.36, "F89": -0.42, "mean of all atoms": 0.05}, "gap_eV": {"r²SCAN+rVV10": 0.72, "HSE06-D3(BJ)": 1.05}, "dipole_e_Å": -0.1}, {"state": "the path's end", "is": "a minimum", "energy_eV": -1.82, "lengths_Å": {"F89–P88": 4.33, "Si73–F89": 1.6}, "bonded_neighbours_Å": {"Si73": "F89 1.60, Si64 2.49, Si61 2.50, Si72 2.50", "P88": "F90 1.60, F91 1.61, Si65 2.33", "F89": "Si73 1.60"}, "loewdin_charges_e": {"Si73": 0.79, "P88": 1.0, "F89": -0.45, "mean of all atoms": 0.04}, "gap_eV": {"r²SCAN+rVV10": 0.66, "HSE06-D3(BJ)": 0.97}, "dipole_e_Å": -0.35, "other_bonds_since_the_reactants": "Si65–P88 and Si72–Si73 formed, and Si49–Si73 and Si65–Si73 parted"}]}, "structures": {"about": "Positions in Å of the reacting groups and the atoms that hold them, with the vacuum along +z. The minima and saddles are r²SCAN+rVV10's. The slab is periodic in its plane, so two bonded atoms may be printed a cell apart.", "the path's start": "Si49 -2.22 7.70 13.33; Si61 -4.33 7.69 14.45; Si64 -1.16 5.87 14.45; Si65 -1.16 9.52 14.45; Si72 -4.44 3.85 15.03; Si73 -2.22 7.69 15.73; P88 -5.56 13.49 17.43; F89 -4.12 13.39 18.06; F90 -6.18 12.19 18.07; F91 -6.15 14.52 18.48", "the saddle": "Si49 -2.24 7.68 13.30; Si61 -4.31 7.69 14.46; Si64 -1.20 5.94 14.52; Si65 -1.18 9.51 14.41; Si72 -4.44 3.84 15.04; Si73 -2.31 7.84 15.80; P88 -2.00 10.66 17.06; F89 -2.50 8.68 17.35; F90 -2.83 10.91 18.36; F91 -0.65 10.32 17.79", "the path's end": "Si49 -2.21 7.69 13.65; Si61 -4.39 7.56 14.58; Si64 -1.24 5.74 14.57; Si65 -1.09 9.64 14.49; Si72 -4.34 4.02 14.62; Si73 -3.29 5.83 15.99; P88 -1.13 9.51 16.81; F89 -3.28 5.83 17.58; F90 -2.71 9.33 17.01; F91 -0.74 7.96 16.97"}, "notes_on_the_results": {"doubts": ["The (2×2) pattern is a model of the real face's larger 7×7 reconstruction.", "By the path's end, Si49–Si73 and Si65–Si73 parted too. The search didn't ask for that, and the energies include it.", "DFT also followed a path whose top lies 0.49 eV lower. It was passed over for a side reaction or for its product, so there may be an easier way."]}, "run_times": ["search for the step's paths with the learned potential PET-MAD and D3(BJ) (91 atoms): 1,651 s on 16 vCPUs (Intel Xeon).", "starts for a second search with the learned potential PET-MAD and D3(BJ) (91 atoms): 205 s on 8 vCPUs (Intel Xeon).", "searches for saddles and their ends with a learned potential, and not DFT (91 atoms): 64 s on one shared H100.", "r²SCAN+rVV10 relaxation, with the learned potential PET-MAD choosing the steps, 12 runs (87 to 91 atoms): 53 to 492 s each on 16 vCPUs (AMD EPYC, AMD EPYC 9755, Intel Xeon, Intel Xeon 6975P-C, Intel Xeon Platinum 8375C).", "r²SCAN+rVV10 single point, with a search for lower electronic states, 16 runs (87 to 91 atoms): 117 to 1,646 s each on 16 vCPUs (AMD EPYC, AMD EPYC 9755, Intel Xeon, Intel Xeon Platinum 8375C).", "r²SCAN+rVV10 relaxation of a molecule in the DFT code, with the learned potential PET-MAD choosing the steps (4 atoms): 31 s on 8 vCPUs (AMD EPYC).", "r²SCAN+rVV10 single point of a molecule in the DFT code, with a search for lower electronic states (4 atoms): 29 s on 8 vCPUs (AMD EPYC).", "r²SCAN+rVV10 search for saddles and their ends in the DFT code, with the learned potential PET-MAD choosing the steps (91 atoms): 8,192 s on 16 vCPUs (Intel Xeon).", "rev-vdW-DF2 single point, with a search for lower electronic states, 2 runs (87 to 91 atoms): 83 to 193 s each on 16 vCPUs (AMD EPYC, AMD EPYC 9755).", "RPBE single point, with a search for lower electronic states, 2 runs (87 to 91 atoms): 121 to 175 s each on 16 vCPUs (AMD EPYC 9755).", "HSE06-D3(BJ) single point, with a search for lower electronic states, 2 runs (87 to 91 atoms): 17 to 19 s each on one H100.", "rev-vdW-DF2 single point of a molecule in the DFT code, with a search for lower electronic states (4 atoms): 20 s on 8 vCPUs (AMD EPYC).", "RPBE single point of a molecule in the DFT code, with a search for lower electronic states (4 atoms): 9 s on 8 vCPUs (AMD EPYC).", "HSE06-D3(BJ) single point of a molecule in the DFT code, with a search for lower electronic states (4 atoms): 22 s on 8 vCPUs (AMD EPYC).", "rev-vdW-DF2 single points on 3 structures in the DFT code, with a search for lower electronic states (91 atoms): 227 s on 16 vCPUs (AMD EPYC).", "RPBE single points on 3 structures in the DFT code, with a search for lower electronic states (91 atoms): 243 s on 16 vCPUs (AMD EPYC).", "HSE06-D3(BJ) single points on 3 structures in the DFT code, with a search for lower electronic states (91 atoms): 1,531 s on 16 vCPUs (AMD EPYC).", "r²SCAN+rVV10 force constants by finite differences in the DFT code, 4 runs (87 to 91 atoms): 637 to 1,621 s each on 16 vCPUs (AMD EPYC 9755).", "r²SCAN+rVV10 force constants by finite differences in the DFT code (4 atoms): 97 s on 8 vCPUs (AMD EPYC)."]}